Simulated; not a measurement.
{"formula": "W3Mo5", "space_group": "Cmmm", "property": "Bader charges", "method": {"name": "r²SCAN, with Bader's analysis of the density", "program": "our DFT code", "known_error": "In our tests on over 100 crystals, our DFT code's and VASP's mean charges of an element differed by 0.01 e in the median, and by about 0.3 e at most, in perchlorates, where our DFT code's match a calculation with all the electrons."}, "notes": ["Sites are numbered by element in the order of the structure's list, and are given only where an element's atoms differ by 0.05 e or more.", "A Bader charge is not an oxidation state: in a salt it's usually smaller, and in an alloy it also counts how the atoms share the space.", "Our own script averages the atoms' charges, and gives any maximum of the density on a bond between two like atoms of a non-metal or metalloid to those atoms.", "Electrons between the atoms, as in an electride, count as an atom's unless the density has a maximum there.", "The values leave out spin–orbit coupling."], "values": {"mean_charges_e": {"W": -0.11, "Mo": 0.06}, "charges_of_unlike_sites_e": {"Mo1": 0.12, "Mo2": 0.05, "Mo3": 0.05}, "mean_basin_volumes_Å3": {"W": 16.7, "Mo": 15.2}}, "structure": {"cell": {"a": 6.311, "b": 8.935, "c": 4.467}, "sites": [["W", "2a", 0, 0, 0], ["W", "4j", 0, 0.2493, 0.5], ["Mo", "2b", 0.5, 0, 0], ["Mo", "4e", 0.25, 0.25, 0], ["Mo", "4h", 0.2503, 0, 0.5]], "relaxed_in": "r²SCAN", "starting_structure": "a calculated one from the Alexandria database"}, "ground_state": {"method": "r²SCAN", "program": "our DFT code", "energy_above_hull_meV_per_atom": 2, "magnetic_order": "none"}, "run_times": {"this_property": ["Our DFT code, r²SCAN single point with Bader charges (8 atoms, 672 k-points): 40 s on 4 vCPUs (AMD EPYC)."]}}